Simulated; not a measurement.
{"formula": "La2MgRh3Sb4", "space_group": "P-4m2", "property": "optical response and colour of a metal", "method": {"name": "r²SCAN", "program": "dft", "known_error": "In our tests on 21 metals, its reflectance near 633 nm missed the measured one by 4 percentage points in the median, but by 19 to 28 in copper, TiN and AuAl₂, and in an earlier test by 38 in VN."}, "notes": ["The spectrum is that of independent particles, without local fields or spin–orbit coupling. The free electrons' damping isn't calculated, but taken as 0.1 eV. The transitions between bands are smeared by 0.1 eV, and their lifetimes, which would smooth peaks and dips, are left out.", "A reflectance is a flat surface's at normal incidence, and the colour is that of its mirror reflection in daylight. They and ε are means over polarisations. The film is free-standing and has that mean ε, and the sunlight is AM1.5G. The sphere is far smaller than the wavelength, and a value for a range is a mean over photon energy.", "r²SCAN misplaces the f levels of La, so the transitions from or to them are unreliable.", "The lowest plasmon is taken as the first energy at which ε₁ rises through zero with an ε₂ under 2, or under 5 if that zero is sharp. The strongest peak of energy loss can lie far higher. Over 8 eV ε₁ often grazes zero, so the plasmon can be many eV wide, and another zero could have counted. Its energy hasn't been tested against measurement."], "values": {"unscreened_plasma_energy_of_free_electrons_eV": 3.68, "least_unscreened_plasma_energy_over_polarisations_eV": 2.41, "polarisation_of_plasmon_and_onset": "across c", "lowest_plasmon_eV": 14.84, "interband_onset_eV": null, "reflectance_percent": {"450 nm": 44, "550 nm": 42, "633 nm": 41, "650 nm": 41}, "permittivity_at_633_nm": {"ε1": 4.3, "ε2": 12}, "interband_ε2": {"0.5 eV": 45, "0.75 eV": 23, "1 eV": 22, "1.25 eV": 15, "1.5 eV": 14, "2 eV": 12, "3 eV": 11, "5 eV": 7.9}, "colour_CIELAB": {"L*": 71, "a*": -1, "b*": -2, "C*": 2}, "sunlight_absorbed_by_an_opaque_piece_percent": 50, "daylight_through_a_10_nm_film_percent": 33, "width_of_hyperbolic_range_eV": 0.0, "absorption_of_a_small_sphere_in_water_um2_per_um3": {"400 to 700 nm": 16, "700 to 1350 nm": 8.6}, "mean_interband_ε2_from_800_to_2500_nm": 22}, "structure": {"cell": {"a": 4.559, "c": 10.922}, "sites": [["La", "2g", 0, 0.5, 0.2597], ["Mg", "1a", 0, 0, 0], ["Rh", "1b", 0.5, 0.5, 0], ["Rh", "2g", 0, 0.5, 0.6163], ["Sb", "1c", 0.5, 0.5, 0.5], ["Sb", "1d", 0, 0, 0.5], ["Sb", "2g", 0, 0.5, 0.856]], "relaxed_in": "r²SCAN", "starting_structure": "a calculated one from the Alexandria database"}, "ground_state": {"method": "r²SCAN", "program": "dft", "energy_above_hull_meV_per_atom": 69, "magnetic_order": "none"}, "notes_on_the_results": {"notes": ["The free electrons' plasma energy is 3.68 eV (4.2 across c and 2.4 along c). The plasmon is given for light polarised across c, where the crystal conducts best. That polarisation's ε₁ first rises through zero at 1.55 eV, but with an ε₂ of 12 that is too damped to count as a plasmon. The lowest zero that is sharp, or has little loss, is the plasmon at 14.84 eV.", "Up to 8 eV, the mean ε₂ of the transitions between bands has a local peak of 10 at 5.4 eV. For light polarised across c, the ε₂ of the transitions between bands is already over 1 at 0.3 eV, the lowest energy that is looked at, so no onset is given. A clear window, in which it stays under 1 just above the plasmon, is looked for only where the plasmon lies under 5 eV.", "At 633 nm, depending on the polarisation, it reflects 40% across c and 43% along c, a contrast of 2 points by the unrounded values.", "The absorption of a small sphere of it in water has no strong, clear peak between 0.5 and 5 eV, but rises to 47 μm² per μm³ by 5 eV. The sphere's plasmon needs ε₁ near −3.5 and a small ε₂.", "From 0.70 eV to 1.54 eV, ε₁ is negative for one polarisation and positive for another, and that is the widest of several such stretches. But to count as hyperbolic it has to be larger in size than ε₂ in both, and no such range is 0.05 eV wide. Within that stretch it comes nearest at 1.33 eV, where ε is −3.7 + 13i across c and 5.3 + 19i along c."]}, "run_times": {"this_property": ["r²SCAN single point with independent-particle optics (10 atoms, 256 k-points, 128-point k-mesh for the optics, 176 bands, k·p interpolation between the k-points): 2.2 min on 4 vCPUs (AMD EPYC)."]}}